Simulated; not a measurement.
{"formula": "Cu2CdSiSe3S", "space_group": "Cm", "property": "infrared spectrum", "method": {"name": "r²SCAN, from the harmonic vibrations at Γ and the Born charges", "program": "dft", "known_error": "In our tests of r²SCAN on 200 measured infrared and Raman lines of 41 crystals, half of the frequencies were within 1.6% and nine in ten within 7%, soft ones worst, but no intensity was compared with a measurement."}, "notes": ["By symmetry, the optical modes are 12A′ + 9A″, seen in both Raman and infrared spectra.", "Only a few kinds of bond are examined in naming a mode's motion, so it may also stretch others.", "The lines are at their harmonic, transverse frequencies. Stability away from Γ wasn't calculated. Intensities are areas, averaged over directions and for a mole of the formula as it's written. A relative one has the largest as 100. Brackets give the direction of the field that is absorbed. Only the main shares of the kinetic energy are given.", "The remaining notes are on the crystal's structure and ground state.", "r²SCAN puts Cu's and Ag's filled d levels too high, so such a compound's gap is typically 0.6 to 1.1 eV too narrow, and can close."], "caution": "Some of these results are doubtful; see the notes after them.", "values": {"infrared_active_lines": 21, "strongest_line_cm-1": 461, "its_intensity_km_per_mol": 505, "total_intensity_km_per_mol": 1743, "highest_polar_longitudinal_frequency_cm-1": 481, "lines": [{"frequency_cm-1": 50, "symmetry": "A″ (∥ b)", "relative_intensity": 0, "raman_active": true, "kinetic_energy": "Cd 35%, Cu 33%, Se 28%"}, {"frequency_cm-1": 50, "symmetry": "A′ (⊥ b)", "relative_intensity": 0, "raman_active": true, "kinetic_energy": "Cd 44%, Cu 26%, Se 25%"}, {"frequency_cm-1": 69, "symmetry": "A″ (∥ b)", "relative_intensity": 0, "raman_active": true, "kinetic_energy": "Cu 81%"}, {"frequency_cm-1": 78, "symmetry": "A′ (⊥ b)", "relative_intensity": 0, "raman_active": true, "kinetic_energy": "Cd 64%, Se 19%"}, {"frequency_cm-1": 102, "symmetry": "A″ (∥ b)", "relative_intensity": 0, "raman_active": true, "kinetic_energy": "Cu 66%, Se 27%"}, {"frequency_cm-1": 105, "symmetry": "A′ (⊥ b)", "relative_intensity": 2, "raman_active": true, "kinetic_energy": "Cu 71%"}, {"frequency_cm-1": 137, "symmetry": "A′ (⊥ b)", "relative_intensity": 11, "raman_active": true, "kinetic_energy": "Cu 65%, Se 30%"}, {"frequency_cm-1": 150, "symmetry": "A″ (∥ b)", "relative_intensity": 17, "raman_active": true, "kinetic_energy": "Cu 37%, Se 34%, Cd 25%"}, {"frequency_cm-1": 158, "symmetry": "A′ (⊥ b)", "relative_intensity": 24, "raman_active": true, "kinetic_energy": "Se 35%, Cu 34%, Cd 24%"}, {"frequency_cm-1": 177, "symmetry": "A″ (∥ b)", "relative_intensity": 0, "raman_active": true, "kinetic_energy": "Se 85%"}, {"frequency_cm-1": 181, "symmetry": "A′ (⊥ b)", "relative_intensity": 1, "raman_active": true, "kinetic_energy": "Se 81%"}, {"frequency_cm-1": 186, "symmetry": "A″ (∥ b)", "relative_intensity": 10, "raman_active": true, "kinetic_energy": "Se 70%, Cd 15%"}, {"frequency_cm-1": 191, "symmetry": "A′ (⊥ b)", "relative_intensity": 1, "raman_active": true, "kinetic_energy": "Se 69%, Cu 22%"}, {"frequency_cm-1": 192, "symmetry": "A″ (∥ b)", "relative_intensity": 2, "raman_active": true, "kinetic_energy": "Se 77%, Cu 22%"}, {"frequency_cm-1": 202, "symmetry": "A′ (⊥ b)", "relative_intensity": 4, "raman_active": true, "kinetic_energy": "Se 79%"}, {"frequency_cm-1": 263, "symmetry": "A′ (⊥ b)", "relative_intensity": 0, "raman_active": true, "kinetic_energy": "S 40%, Se 38%, Si 20%"}, {"frequency_cm-1": 268, "symmetry": "A′ (⊥ b)", "relative_intensity": 16, "raman_active": true, "kinetic_energy": "S 86%"}, {"frequency_cm-1": 284, "symmetry": "A″ (∥ b)", "relative_intensity": 4, "raman_active": true, "kinetic_energy": "S 84%", "motion": "stretches Cu–S"}, {"frequency_cm-1": 383, "symmetry": "A″ (∥ b)", "relative_intensity": 70, "raman_active": true, "kinetic_energy": "Si 83%, Se 16%"}, {"frequency_cm-1": 398, "symmetry": "A′ (⊥ b)", "relative_intensity": 80, "raman_active": true, "kinetic_energy": "Si 82%"}, {"frequency_cm-1": 461, "symmetry": "A′ (⊥ b)", "relative_intensity": 100, "raman_active": true, "kinetic_energy": "Si 62%, S 37%", "motion": "stretches Si–S"}]}, "structure": {"cell": {"a": 7.996, "b": 8.022, "c": 6.658, "beta": 126.3}, "sites": [["Cu", "4b", 0, 0.2357, 0], ["Cd", "2a", 0.4883, 0, 0.4791], ["Si", "2a", 0.9994, 0, 0.4806], ["Se", "2a", 0.6423, 0, 0.2172], ["Se", "4b", 0.1274, 0.2235, 0.7484], ["S", "2a", 0.0897, 0, 0.2321]], "relaxed_in": "r²SCAN", "starting_structure": "a calculated one from the Open Quantum Materials Database"}, "ground_state": {"method": "r²SCAN", "program": "dft", "energy_above_hull_meV_per_atom": 7, "magnetic_order": "none"}, "notes_on_the_results": {"notes": ["The second strongest line, at 398 cm⁻¹, is 80% as strong as the strongest, so a small error could make them change places.", "The Born charges, as means over directions and each element's atoms, are 0.87 for Cu, 2.39 for Cd, 2.76 for Si, −1.67 for Se and −1.89 for S. A line's dipole needn't follow from the mean Born charges, since their principal values run from 1.85 to 2.66 for Cd, from −2.50 to −1.01 for Se and from −2.89 to −1.12 for S."]}, "run_times": {"this_property": ["r²SCAN DFPT Γ-point phonons, permittivity and Born charges with their ground state (8 atoms, 128 k-points, 432-point k-mesh for the density and further k-points of its own for the field's response): 2.2 min on 16 vCPUs (AMD EPYC)."]}}